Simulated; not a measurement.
{"formula": "Mg6Ga12Sn", "space_group": "R-3", "property": "relaxed structure and formation energy", "method": {"name": "r²SCAN", "program": "dft", "known_error": "On alloys and other crystals with few anions or none in our tests, it missed measured formation enthalpies by 0.05 eV per atom and volumes by 1.5% on average. Its competing phases and elements may have used any of our builds. Put on one zero, their energies agreed within 0.13 meV per atom in nine of ten, but about one magnetic run in fifty ended in another state."}, "notes": ["A learned potential took the relaxation's first steps, and DFT finished it. No distortion of lower symmetry was looked for, except any that an order of spins or orbitals brings, so the crystal may be unstable against one.", "The values with spin–orbit coupling rest on a further run, with no atom moved. All the others leave it out.", "The hull is built from a list of measured and predicted phases of these elements, in the same method. Most of those were relaxed by a learned potential and then loosely by DFT, which in a few left the potential's cell as it was.", "The states at the Fermi level are averaged over about 0.1 eV.", "A label such as Ga1 counts that element's sites, in the structure's order.", "The formation energy is relative to hcp Mg, α-Ga and grey Sn.", "Our list of phases has no other structure of this formula, so none was compared.", "r²SCAN puts grey tin, the reference for Sn, about 0.1 eV per atom too far below white tin, the metal (against the real difference in Mehl et al., arXiv:2010.07168). So a metal's formation energy can be about 0.1 eV too high for each Sn atom, as our fit to measured intermetallics also finds, with a wide scatter. That changes its energy above the hull only where elemental Sn is a competing phase."], "values": {"formation_energy_eV_per_atom": -0.014, "energy_above_hull_meV_per_atom": 132, "cohesive_energy_eV_per_atom": 2.52, "band_gap_eV": 0.0, "states_at_fermi_level_per_eV_per_atom": 0.37, "unenhanced_sommerfeld_coefficient_mJ_per_K2_per_mol_of_atoms": 0.87, "density_g_per_cm3": 4.87, "volume_Å3_per_atom": 19.78, "magnetic_order": "none", "formation_energy_with_spin_orbit_eV_per_atom": -0.014, "band_gap_with_spin_orbit_eV": 0.0, "states_at_fermi_level_with_spin_orbit_per_eV_per_atom": 0.37, "dimensions_of_bonding": 3, "is_polar": false, "nearest_neighbours_Å": {"Ga–Ga": 2.53, "Mg–Ga": 2.81, "Ga–Sn": 2.98}, "neighbours": {"Mg": "8 Ga at 2.81 to 3.02 Å and 1 Sn at 3.23 Å", "Ga1": "6 Ga (1 at 2.62, 3 at 2.75 and 2 at 2.85 Å) and 3 Mg (1 at 2.81, 1 at 2.94 and 1 at 3.02 Å)", "Ga2": "3 Ga (1 at 2.53, 1 at 2.62 and 1 at 2.75 Å), 5 Mg at 2.88 to 3.02 Å and 1 Sn at 2.98 Å", "Sn": "6 Ga at 2.98 Å and 6 Mg at 3.23 Å"}, "shortest_distances_of_other_pairs_Å": {"Mg–Mg": 3.68}, "lowest_mixture_of_other_formulas": [{"formula": "Mg2Ga5", "space_group": "I4/mmm", "share_of_atoms": 0.884, "formation_energy_eV_per_atom": -0.137, "structure_is_from": "the Materials Project"}, {"formula": "Mg2Sn", "space_group": "Fm-3m", "share_of_atoms": 0.095, "formation_energy_eV_per_atom": -0.26, "structure_is_from": "the Materials Project"}, {"formula": "Sn", "share_of_atoms": 0.021}], "energy_above_that_mixture_meV_per_atom": 132}, "structure": {"cell": {"a": 11.603, "c": 9.668}, "sites": [["Mg", "18f", 0.0359, 0.46, 0.7718], ["Ga", "18f", 0.0543, 0.1555, 0.3774], ["Ga", "18f", 0.0662, 0.2226, 0.8033], ["Sn", "3a", 0, 0, 0]], "relaxed_in": "r²SCAN", "before_relaxation": {"source": "a calculated one from the Alexandria database", "space_group": "R-3", "cell": {"a": 11.913, "c": 9.486}, "sites": [["Mg", "18f", 0.0437, 0.4602, 0.769], ["Ga", "18f", 0.052, 0.1636, 0.3837], ["Ga", "18f", 0.0614, 0.2233, 0.7964], ["Sn", "3a", 0, 0, 0]]}}, "notes_on_the_results": {"notes": ["No moments survive from a start with parallel spins."]}, "run_times": {"relaxation_and_ground_state": ["The learned potential PET-MAD, first guess at the structure, which DFT may not use (19 atoms): 13 s on 4 vCPUs (Intel Xeon).", "r²SCAN single point, 2 runs (19 atoms): 25 s (3×3×3 k-mesh, spin-polarised) and 26 s (100 k-points, light settings) on 4 vCPUs (Intel Xeon).", "r²SCAN single point, 2 runs (19 atoms): 16 s (275 k-points) and 21 s (100 k-points, spin-polarised, light settings) on 16 vCPUs (Intel Xeon).", "r²SCAN relaxation (19 atoms, 5×5×5 k-mesh, 5 steps): 19 s on 16 vCPUs (Intel Xeon).", "r²SCAN single point with band energies (19 atoms, 144 k-points, bands at 136 k-points): 23 s on 16 vCPUs (Intel Xeon).", "r²SCAN single point with density of states (19 atoms, 4×4×4 k-mesh, 8×8×8 k-mesh for the density of states): 16 s on 16 vCPUs (AMD EPYC).", "r²SCAN+SOC single point with density of states (19 atoms, 4×4×4 k-mesh, 8×8×8 k-mesh for the density of states): 41 s on 16 vCPUs (Intel Xeon).", "Together these used 41 vCPU-minutes."]}}